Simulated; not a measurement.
{"formula": "P3N5", "space_group": "C2/c", "property": "Bader charges", "method": {"name": "r²SCAN, with Bader's analysis of the density", "program": "our DFT code", "known_error": "In our tests on over 100 crystals, our DFT code's and VASP's mean charges of an element differed by 0.01 e in the median, and by about 0.3 e at most, in perchlorates, where our DFT code's match a calculation with all the electrons."}, "notes": ["A Bader charge is not an oxidation state: in a salt it's usually smaller, and in an alloy it also counts how the atoms share the space.", "Our own script averages the atoms' charges, and gives any maximum of the density on a bond between two like atoms of a non-metal or metalloid to those atoms.", "The remaining notes are on the crystal's structure and ground state.", "A measured crystal that otherwise matches it is reported with a distortion to a lower symmetry, which the calculated one lacks.", "The gap in r²SCAN is typically 20 to 30% too narrow, by our tests."], "values": {"mean_charges_e": {"P": 3.69, "N": -2.21}, "mean_basin_volumes_Å3": {"P": 3.5, "N": 17.5}}, "structure": {"cell": {"a": 8.132, "b": 5.863, "c": 9.182, "beta": 115.73}, "sites": [["P", "4e", 0, 0.4825, 0.25], ["P", "8f", 0.134, 0.204, 0.0551], ["N", "4a", 0, 0, 0], ["N", "8f", 0.1315, 0.3612, 0.1914], ["N", "8f", 0.1448, 0.3554, 0.9001]], "relaxed_in": "r²SCAN", "starting_structure": "a calculated one from the Materials Project"}, "ground_state": {"method": "r²SCAN", "program": "our DFT code", "energy_above_hull_meV_per_atom": 0, "magnetic_order": "none"}, "run_times": {"this_property": ["Our DFT code, r²SCAN single point with Bader charges (16 atoms, 192 k-points): 9 s on 16 vCPUs (AMD EPYC)."]}}